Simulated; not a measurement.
{"formula": "Mg2RhIn3", "space_group": "Pmma", "property": "electric field gradients and quadrupole couplings", "method": {"name": "r²SCAN", "program": "dft", "known_error": "In our tests on 74 crystals, 83 quadrupole couplings of various elements lay typically 10% from the measured ones, and within 25% four times in five, though small ones can be far off."}, "notes": ["The gradients are for atoms at rest. Vzz is the tensor's principal value of largest size. A coupling is the size of eQVzz/h, for the isotope's tabulated quadrupole moment Q (Stone, IAEA, INDC(NDS)-0833, 2021). A site's number counts its element's sites in the structure's order.", "Spin–orbit coupling is left out, which can move the gradients at and beside In. In our tests it moved some heavy elements' by next to nothing, and Bi's in Bi₂Se₃ by over half."], "caution": "Some of these results are doubtful; see the notes after them.", "values": {"sites": {"Mg1": {"Vzz_1e21_V_per_m2": -3.35, "asymmetry": 0.07, "isotope": "25Mg", "quadrupole_coupling_size_MHz": 16.1, "highest_NQR_line_MHz": 4.82}, "Mg2": {"Vzz_1e21_V_per_m2": -1.83, "asymmetry": 0.11, "isotope": "25Mg", "quadrupole_coupling_size_MHz": 8.81, "highest_NQR_line_MHz": 2.64}, "Rh": {"Vzz_1e21_V_per_m2": 4.3, "asymmetry": 0.85}, "In1": {"Vzz_1e21_V_per_m2": 2.69, "asymmetry": 0.19, "Vzz_axis": "along a", "isotope": "115In", "quadrupole_coupling_size_MHz": 50.3, "highest_NQR_line_MHz": 8.36}, "In2": {"Vzz_1e21_V_per_m2": 6.39, "asymmetry": 0.32, "Vzz_axis": "at 73° to its shortest bond (to Rh)", "isotope": "115In", "quadrupole_coupling_size_MHz": 119, "highest_NQR_line_MHz": 19.7}}}, "structure": {"cell": {"a": 9.045, "b": 3.82, "c": 7.307}, "sites": [["Mg", "2a", 0, 0, 0], ["Mg", "2e", 0.25, 0, 0.4301], ["Rh", "2e", 0.25, 0, 0.8033], ["In", "2f", 0.25, 0.5, 0.0846], ["In", "4j", 0.0555, 0.5, 0.686]], "relaxed_in": "r²SCAN", "starting_structure": "a guess, made by putting other elements into another crystal's structure, and relaxing or resizing it with learned potentials"}, "ground_state": {"method": "r²SCAN", "program": "dft", "energy_above_hull_meV_per_atom": 0, "magnetic_order": "none"}, "notes_on_the_results": {"notes": ["At In1, a coarser mesh of k-points changes the gradient by 5%.", "By Löwdin's projections, In1's p orbital along the axis of Vzz holds 0.87 electrons, and the two across it 0.88 each on average; In2's p orbital along the axis of Vzz holds 0.83 electrons, and the two across it 0.83 each on average. These counts move charge from anions to cations, so they compare only between sites with like neighbours, and to about 0.03 electron. In our tests an imbalance of under 0.2 electron followed the gradient poorly.", "At Mg1, Mg2 and Rh, a coarser mesh of k-points may change the gradient by up to a quarter, or by 0.04 × 10²¹ V/m² where it is small.", "Where the asymmetry is near 1, Vzz's sign and axis say little."]}, "run_times": {"this_property": ["r²SCAN single point with electric field gradients, 2 runs (12 atoms): 8 s (360 k-points) and 16 s (720 k-points) on 16 vCPUs (AMD EPYC).", "r²SCAN single point (12 atoms, 360 k-points): 13 s on 16 vCPUs (AMD EPYC).", "Together these used 9.9 vCPU-minutes."]}}